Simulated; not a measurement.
{"formula": "GeNb2Te4", "space_group": "P2_1/c", "property": "band gap under pressure", "method": {"name": "r²SCAN+rVV10, from cells of slightly less and more volume with the shape and atoms relaxed, at 0 K", "program": "dft", "known_error": "In our tests of r²SCAN on nine mostly stiff crystals without moments, the gap's dE/d ln V was on average 1.0 eV from the measured one and its dE/dP 7 meV per GPa, though a soft crystal's error per GPa can be many times that."}, "notes": ["Its molecules, chains or layers are only weakly bound to one another, so the modulus, and any slope per GPa, is rough.", "The slopes leave out spin–orbit coupling, which can change them."], "caution": "Some of these results are doubtful; see the notes after them.", "values": {"gap_slope_with_pressure_meV_per_GPa": -5.5, "gap_slope_with_log_volume_eV": 0.16, "least_direct_gap_slope_with_log_volume_eV": 0.34, "hydrostatic_bulk_modulus_GPa": 29.6}, "structure": {"cell": {"a": 6.483, "b": 7.947, "c": 15.053, "beta": 107.4}, "sites": [["Ge", "4e", 0.25, 0.1253, 0.2495], ["Nb", "4e", 0.144, 0.715, 0.7499], ["Nb", "4e", 0.3558, 0.0344, 0.7503], ["Te", "4e", 0.0564, 0.011, 0.3813], ["Te", "4e", 0.1266, 0.5112, 0.3819], ["Te", "4e", 0.3733, 0.7387, 0.1185], ["Te", "4e", 0.4447, 0.241, 0.1182]], "relaxed_in": "r²SCAN+rVV10", "starting_structure": "a calculated one from the Materials Project"}, "ground_state": {"method": "r²SCAN+rVV10", "program": "dft", "energy_above_hull_meV_per_atom": 0, "band_gap_eV": 0.1, "band_gap_with_spin_orbit_eV": 0.09, "magnetic_order": "none"}, "notes_on_the_results": {"notes": ["With 1% less and more volume (steps of 0.01 in ln V), and the shape and atoms relaxed, the pressure changes by +0.31 and −0.28 GPa, which is a bulk modulus of 29.6 GPa. Each 1% of volume changes a by 0.14%, b by 0.11% and c by 0.70%, and the angles too.", "The r²SCAN+rVV10 gap changes by −1 meV when squeezed and by +2 meV when stretched, so dE/d ln V is 0.16 eV and dE/dP is −5.5 meV per GPa.", "The least direct gap changes by −4 meV when squeezed and by +3 meV when stretched, so its dE/d ln V is 0.34 eV and its dE/dP is −11.3 meV per GPa.", "A slope of under 1 eV in the volume is within the method's error, so even its sign is unsure.", "The remaining notes are on the crystal's structure and ground state.", "The ground state's band edges weren't searched for again with spin–orbit coupling, so its gap with that may be too wide.", "In r²SCAN+rVV10, a gap as narrow as this crystal's is often half the real one, or less."]}, "run_times": {"this_property": ["r²SCAN+rVV10 relaxation in a fixed cell, 9 runs (28 atoms, 60 k-points): from 23 s (1 step) to 77 s (5 steps) on 16 vCPUs (AMD EPYC), summing to 7.4 min.", "r²SCAN+rVV10 single point with band energies, 3 runs (28 atoms, 36 k-points): from 53 s to 59 s (both of those: bands at 92 k-points) on 16 vCPUs (AMD EPYC), summing to 2.8 min.", "Together these used 2.7 vCPU-hours."]}}